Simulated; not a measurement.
{"formula": "MnGa2WO8", "space_group": "Cmmm", "property": "magnetic ground state among collinear orders", "method": {"name": "r²SCAN+U (U = 1.7 eV on Mn and 3 eV on W)", "program": "dft", "known_error": "On oxides and halides with a U in our tests, it told rightly whether a magnet has a net moment or is an antiferromagnet in 158 of 184, missed measured ordered moments by 0.3 μB on average, and gave an order to 10 of 11 that really have none. Its competing phases and elements may have used one too. Put on one zero, their energies agreed within 0.13 meV per atom in nine of ten, but about one magnetic run in fifty ended in another state."}, "notes": ["The moments are spins alone, and a site's is that within a sphere whose radius is about 0.4 of its atom's shortest bond.", "The values with spin–orbit coupling rest on a further run, with no atom moved and the spins started along c. All the others leave it out.", "In our tests on oxides, the gap in r²SCAN with a U missed measured ones by 0.5 eV on average, and was about as often too wide as too narrow."], "caution": "Some of these results are doubtful; see the notes after them.", "values": {"magnetic_order": "antiferromagnetic", "kind_of_order_is_decided_in_this_method": true, "net_moment_μB_per_formula_unit": 0.0, "site_moments_μB": {"Mn": [2.59, -2.59]}, "with_spin_orbit": {"sizes_of_spin_moments_μB": {"Mn": 2.59}}, "without_it_on_the_same_k_points": {"sizes_of_spin_moments_μB": {"Mn": 2.59}}, "list_of_orders": [{"order": "the ground state's order (spins opposed in half of the Mn–Mn pairs at 4.58 Å and all at 5.85 Å)", "energy_meV_per_magnetic_atom": -4.6}, {"order": "spins opposed in half of the Mn–Mn pairs at 4.58 Å and none at 5.85 Å", "energy_meV_per_magnetic_atom": -3.1}, {"order": "spins opposed in all of the Mn–Mn pairs at 4.58 Å and all at 5.85 Å", "energy_meV_per_magnetic_atom": -1.9}, {"order": "spins opposed in none of the Mn–Mn pairs at 4.58 Å and all at 5.85 Å", "energy_meV_per_magnetic_atom": -1.5}, {"order": "parallel spins", "energy_meV_per_magnetic_atom": 0}]}, "structure": {"cell": {"a": 6.316, "b": 6.622, "c": 5.853}, "sites": [["Mn", "2a", 0, 0, 0], ["Ga", "4l", 0, 0.5, 0.242], ["W", "2d", 0, 0, 0.5], ["O", "4g", 0.297, 0, 0], ["O", "4h", 0.3037, 0, 0.5], ["O", "8n", 0, 0.1884, 0.2526]], "relaxed_in": "r²SCAN+U (U = 1.7 eV on Mn and 3 eV on W)", "starting_structure": "a calculated one from the Alexandria database"}, "ground_state": {"method": "r²SCAN+U", "program": "dft", "energy_above_hull_meV_per_atom": 41}, "notes_on_the_results": {"notes": ["By their coarse meshes of k-points, the list's energies can be several meV off.", "Spins are opposed in half of the Mn–Mn pairs at 4.58 Å and in all at 5.85 Å. The spins form alternating (111) layers, 3.6 Å apart.", "This is the lowest state found from seven collinear starts. The list's distances and energies, per Mn, are from rougher runs with fewer k-points, on the structure relaxed from parallel spins. With the full k-points, and relaxed only where that promised a gain, this state lies 4.6 meV per Mn below parallel spins. Relaxing this order promised next to no gain, so its structure is the one to which the parallel start relaxed. The list leaves out further states, from −0.1 up."]}}